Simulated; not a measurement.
{"formula": "C6H2Cl4", "space_group": "P2_1/c", "property": "Bader charges", "method": {"name": "r²SCAN+rVV10, with Bader's analysis of the density", "program": "our DFT code", "known_error": "In our tests on over 100 crystals, our DFT code's and VASP's mean charges of an element differed by 0.01 e in the median, and by about 0.3 e at most, in perchlorates, where our DFT code's match a calculation with all the electrons."}, "notes": ["Sites are numbered by element in the order of the structure's list, and are given only where an element's atoms differ by 0.05 e or more.", "A Bader charge is not an oxidation state: in a salt it's usually smaller, and in an alloy it also counts how the atoms share the space.", "Our own script averages the atoms' charges, and gives any maximum of the density on a bond between two like atoms of a non-metal or metalloid to those atoms.", "The remaining notes are on the crystal's structure and ground state.", "In a crystal of molecules, the gap in r²SCAN+rVV10 was typically 35 to 45% narrower than by G₀W₀ in our tests."], "values": {"mean_charges_e": {"C": 0.1, "H": 0.1, "Cl": -0.19}, "charges_of_unlike_sites_e": {"C1": 0.11, "C2": 0.04, "C3": 0.14, "C4": 0.03, "C5": 0.14, "C6": 0.11}, "mean_basin_volumes_Å3": {"C": 9.6, "H": 6.2, "Cl": 28.3}}, "structure": {"cell": {"a": 3.755, "b": 14.812, "c": 13.16, "beta": 89.09}, "sites": [["C", "4e", 0.0961, 0.126, 0.1963], ["C", "4e", 0.1386, 0.2158, 0.1683], ["C", "4e", 0.1988, 0.0969, 0.2925], ["C", "4e", 0.2822, 0.2231, 0.736], ["C", "4e", 0.3437, 0.1588, 0.361], ["C", "4e", 0.3834, 0.249, 0.332], ["H", "4e", 0.0592, 0.2372, 0.0934], ["H", "4e", 0.3172, 0.153, 0.7151], ["Cl", "4e", 0.0794, 0.5504, 0.3885], ["Cl", "4e", 0.1444, 0.5139, 0.827], ["Cl", "4e", 0.4432, 0.6732, 0.5852], ["Cl", "4e", 0.475, 0.1227, 0.4784]], "relaxed_in": "r²SCAN+rVV10", "starting_structure": "a measured one from the Crystallography Open Database"}, "ground_state": {"method": "r²SCAN+rVV10", "program": "our DFT code", "energy_above_hull_meV_per_atom": 170, "magnetic_order": "none"}, "notes_on_the_results": {"notes": ["The remaining notes are on the crystal's structure and ground state.", "Its volume ends 6% smaller than in the measured structure from which it began. The calculation leaves out thermal and zero-point expansion.", "Another structure of this formula, in space group P2_1/c too, made of separate C₆H₂Cl₄ molecules whose atoms are bonded differently, lies 11 meV per atom below the crystal."]}, "run_times": {"this_property": ["Our DFT code, r²SCAN+rVV10 single point with Bader charges (48 atoms, 56 k-points): 35 s on 16 vCPUs (Intel Xeon)."]}}